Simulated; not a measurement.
{"formula": "Cu2HgSnS4", "space_group": "I-42m", "property": "surface energy and work function", "of": {"face": "(1 0 1)", "terminations": ["Hg, with S at 0.59 Å beneath it as cut", "S, with Cu at 0.65 Å beneath it as cut"]}, "method": {"name": "r²SCAN on a slab", "program": "dft", "known_error": "In our r²SCAN tests, work functions were 0.2 eV too low on average and up to 0.7 (37 faces of 16 crystals), and five elements' mean surface energies within 21% of measurement; compounds' are untested."}, "notes": ["The surface stress is rough: in our test on one face of a metal, it went from 0.8 to 1.9 N/m with the mesh and the thickness.", "The cut breaks 5.8 Cu–S (2.31 Å) and 5.8 Hg–S (2.57 Å) bonds per nm², for the two new faces together.", "The slab's two sides differ, so its energy and stress are their means, and any pair of numbers is in the order of the terminations.", "The slab is bare and stoichiometric. A learned potential (PET-OMat) chose its cut and starting positions, from which r²SCAN relaxed it, with its middle held. A reconstruction may have been missed, and no other thickness was tried.", "The values leave out spin–orbit coupling.", "The remaining notes are on the crystal's structure and ground state.", "r²SCAN puts Cu's and Ag's filled d levels too high, so such a compound's gap is typically 0.6 to 1.1 eV too narrow, and can close."], "caution": "Some of these results are doubtful; see the notes after them.", "values": {"mean_surface_energy_J_per_m2": 0.55, "work_function_eV": [5.64, 6.12], "mean_tensile_surface_stress_averaged_over_directions_N_per_m": 0.8, "outer_atoms_move_out_from_slab_middle_A": [{"Hg": 0.17}, {"S": -0.16}]}, "structure": {"cell": {"a": 5.587, "c": 10.931}, "sites": [["Cu", "4d", 0, 0.5, 0.25], ["Hg", "2a", 0, 0, 0], ["Sn", "2b", 0, 0, 0.5], ["S", "8i", 0.2399, 0.2399, 0.3588]], "relaxed_in": "r²SCAN", "starting_structure": "a calculated one from the Materials Project", "slab": {"atoms": 24, "thickness_A": 14.9, "surface_cell": {"a": 5.59, "b": 6.74, "gamma": 114.5}}}, "ground_state": {"method": "r²SCAN", "program": "dft", "energy_above_hull_meV_per_atom": 6, "magnetic_order": "none"}, "notes_on_the_results": {"notes": ["Relaxing moves Hg atoms by up to 2.0 Å, so the values are of a face that has rearranged, and may no longer end as it was cut.", "Another cut of this face gives 0.44 J/m², as the mean of its two sides.", "Another cut of this face gives 0.46 J/m²."]}, "run_times": {"this_property": ["The learned potential PET-OMat, first guess at the structure, which DFT may not use (8 atoms): 14 s on 4 vCPUs (AMD EPYC).", "The learned potential PET-OMat, screening and relaxations of candidate slabs, 3 runs (at most 112 atoms): from 36 s (1 face) to 3.8 min (13 faces) on 16 vCPUs, summing to 5.3 min.", "r²SCAN relaxation in a fixed cell, 5 runs (cell with vacuum): from 78 s (24 atoms, 36 k-points, 4 steps) to 11 min (48 atoms, 24 k-points, 6 steps) on 16 vCPUs (AMD EPYC), summing to 23 min.", "r²SCAN single point, 7 runs: from 48 s (24 atoms, 100 k-points, cell with vacuum) to 8.4 min (48 atoms, 50 k-points, cell with vacuum) on 16 vCPUs (AMD EPYC), summing to 22 min.", "r²SCAN single point, 3 runs (8 atoms): from 2.5 min (1,200 k-points) to 4.8 min (1,260 k-points) on 4 vCPUs (AMD EPYC), summing to 11 min.", "r²SCAN single point with band energies, 3 runs (cell with vacuum): from 68 s (24 atoms, 100 k-points, bands at 28 k-points) to 19 min (48 atoms, 54 k-points, bands at 17 k-points) on 16 vCPUs (AMD EPYC), summing to 25 min.", "Together these used 21 vCPU-hours.", "These runs were for 5 cuts of its faces together."]}}